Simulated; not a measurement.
{"series": "Crystals of M2(C9H18NO)2(Et)2 (C9H18NO is CC1(C)CCCC(C)(C)N1[O-]; Et is C[CH2-])", "what_changes": "the metal M, or the crystal's form", "about": "These values are gathered from the members' own records, and the series may have further members that aren't given here. A pair of members is compared in the methods that have both. The methods disagree on it if two put it in opposite orders, each by more than any stated margin, and it's otherwise too close to tell if one is within that margin. Signs are counted likewise. A percentage is null where the mean size is within the margin. Agreement between methods doesn't show that they're right.", "quantities": [{"quantity": "the static energy of sublimation, in kJ/mol", "methods_and_checks": ["Plane-wave PAW DFT in VASP 6.6.1, at 520 eV, without spin–orbit coupling. rev-vdW-DF2 relaxed the crystal, with its cell and in its starting symmetry unless a mode at Γ proved clearly unstable, and the free molecule. r²SCAN-D4, r²SCAN+rVV10 and, in all but the dearest crystals, PBE0-D4 are single points on those structures. The compound is taken to stay this crystal and to evaporate whole: melting, other crystal forms, the loss of a ligand and decomposition weren't calculated, so a value doesn't show that it can be sublimed. In a check against measurements, rev-vdW-DF2 met our marks for enthalpies and temperatures, but missed our mark for changes between like compounds. They're mostly halides, carbonyls, cyclopentadienyls and β-diketonates, with no amide or alkoxide. Some vibrations, single points and gases' shapes were redone after its first scores. On 69 measured crystals the enthalpy's mean error was 13% in rev-vdW-DF2, 13% in r²SCAN-D4, 19% in r²SCAN+rVV10 and 11% in PBE0-D4, with biases of +8%, +3%, +17% and +3%. Part of that is the measurements', as two of one compound differ by 13% on average, in the 39 that have several. In rev-vdW-DF2 the change between 92 like pairs was off by 14 kJ/mol (81% of its mean size), with the right sign in 40 of the 53 changes of 10 kJ/mol or more. On 29, the kelvins at which a measured pressure is reached were off by 8%, 12%, 8% and 12%, in that order of methods, and the pressures by a mean 1.0, 1.6, 1.0 and 1.7 powers of ten. For the 16 metal-organics, hypothetical packings included, log10 of the calculated pressure over the measured one averaged +1.2, +1.9, +0.1 and +2.4, and 9 M(acac)3's entropies of sublimation were 12 to 20% too high, which r²SCAN+rVV10's high enthalpies offset. Hypothetical packings were off by 24% in 25 enthalpies and 15% in 6 temperatures, in rev-vdW-DF2. The worst temperature, ZrBr4's, was off by -44%."], "members": [{"member": "Zn2(C9H18NO)2(Et)2 in C2/c, COD 4084687", "rev-vdW-DF2": 149.9, "r²SCAN-D4": 129.2, "r²SCAN+rVV10": 151.9, "PBE0-D4": 122.7}, {"member": "Zn2(C9H18NO)2(Et)2 in P-1, COD 4108987", "note": "Free ZnC11H23NO (the monomer) has 1 mode under 15 cm⁻¹ in size. Unless it's only a group's turning, such a mode swings too far in the harmonic model, and each may overstate the pressure two to four times.", "rev-vdW-DF2": 148.0, "r²SCAN-D4": 126.1, "r²SCAN+rVV10": 148.7, "PBE0-D4": 120.5}], "agreement": {"margin": 2.0, "all methods": {"on_each_member's_sign": {"agree": 2, "disagree": 0}, "on_each_pair's_order": {"agree": 0, "disagree": 0, "too_close_to_tell": 1}}, "r²SCAN-D4 against rev-vdW-DF2": {"on_each_member's_sign": {"agree": 2, "disagree": 0}, "on_each_pair's_order": {"agree": 0, "disagree": 0, "too_close_to_tell": 1}, "mean_difference": -21.3, "mean_absolute_difference_as_percent_of_the_mean_size": 14.3, "mean_absolute_difference_in_changes_between_members_as_percent_of_their_mean_size": null}, "r²SCAN+rVV10 against rev-vdW-DF2": {"on_each_member's_sign": {"agree": 2, "disagree": 0}, "on_each_pair's_order": {"agree": 0, "disagree": 0, "too_close_to_tell": 1}, "mean_difference": 1.35, "mean_absolute_difference_as_percent_of_the_mean_size": 0.9, "mean_absolute_difference_in_changes_between_members_as_percent_of_their_mean_size": null}, "PBE0-D4 against rev-vdW-DF2": {"on_each_member's_sign": {"agree": 2, "disagree": 0}, "on_each_pair's_order": {"agree": 0, "disagree": 0, "too_close_to_tell": 1}, "mean_difference": -27.4, "mean_absolute_difference_as_percent_of_the_mean_size": 18.4, "mean_absolute_difference_in_changes_between_members_as_percent_of_their_mean_size": null}}}]}